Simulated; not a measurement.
{"formula": "CdAlSbS", "space_group": "R3m", "property": "point defect", "of": {"defect": "Si on Al's site"}, "method": {"name": "HSE06 supercell at one k-point, with the atoms held where r²SCAN+rVV10 left them after a search in PBEsol, and corrected for its size", "program": "VASP 6.6.1, with our DFT code for the band gap and the permittivities, and pydefect 0.10.1 for the correction"}, "notes": ["Charges from +1 to −1 were calculated, in a supercell of 48 atoms whose images lie 11.2 Å apart. There, at one mean-value k-point, away from Γ, VASP relaxed eleven defect structures with PBEsol, and then, with r²SCAN+rVV10, the best at each charge that the defect held. A relaxation stops, often at its first step in the second functional, once it is predicted to gain under 4 meV more in the first or 8 meV in the second, and that gain is counted. One that runs out of steps may have up to 50 meV left. The size correction (after Kumagai and Oba) uses a static permittivity of 10.4 to 10.7 by axis.", "Only the nearest neighbours are listed, so longer bonds may be left out.", "A shallow level's depth isn't the hybrid's own, since the model takes its mass and permittivity from the study in r²SCAN.", "The remaining notes are on the crystal's structure and ground state.", "Without spin–orbit coupling, a narrow gap in r²SCAN+rVV10 of a compound of Sb, Te, Hg or Tl can be too wide as well as too narrow.", "With spin–orbit coupling a gap in r²SCAN+rVV10 is usually too narrow, so it needn't be nearer the real one than the gap without."], "caution": "Some of these results are doubtful; see the notes after them.", "values": {"host_band_gap_eV": 1.05, "stable_charges": [1, 0], "transition_levels": [{"charges": "+1/0", "above_valence_band_eV": 1.02, "below_conduction_band_eV": 0.02, "kind": "shallow donor"}]}, "structure": {"cell": {"a": 4.267, "c": 20.548}, "sites": [["Cd", "3a", 0, 0, 0], ["Al", "3a", 0, 0, 0.4883], ["Sb", "3a", 0, 0, 0.8657], ["S", "3a", 0, 0, 0.3769]], "relaxed_in": "r²SCAN+rVV10", "starting_structure": "a calculated one, made by putting other elements into a structure from the Materials Project or the Crystallography Open Database and relaxing it with the learned potential PET-OMat"}, "ground_state": {"method": "r²SCAN+rVV10", "program": "our DFT code", "energy_above_hull_meV_per_atom": 36, "magnetic_order": "none"}, "notes_on_the_results": {"notes": ["VASP then ran HSE06 on two of the defect's structures and on the perfect cell, with the atoms held. Those are the states that were stable in r²SCAN or might become so, and the hybrid hasn't tested any other charge. The valence-band top is the perfect cell's highest level, moved by r²SCAN's step from its k-point to the true top, and the gap of 1.0 eV is HSE06's by our DFT code. These values leave out spin–orbit coupling, which narrows the ground state's gap by 0.20 eV.", "As the Fermi level rises through the gap, the defect's charge goes from +1 to 0. (+1/0) is shallow: no deeper state of its electron was found, and a hydrogen-like model with a calculated band mass of 0.18 free-electron masses binds it by roughly 0.022 eV. No negative state was found to be stable in the gap.", "Counting from the valence-band top, the study from r²SCAN+rVV10's energies, in the same gap, has (+1/0) shallow, about 0.022 eV from the conduction-band bottom by a hydrogen-like model.", "At a charge of +1, it has 1 S at 2.20 Å and 3 Sb at 2.58 Å, where Al had 1 S at 2.29 Å and 3 Sb at 2.62 Å.", "In HSE06 some of the charge is in a band at a charge of 0, so that state is left out.", "At a charge of −1 the extra electrons spread widely from each of the search's usual starting structures that settled in PBEsol, whose conduction band lies too low. So four distorted starting structures were relaxed again at a k-point where that band lies 0.67 eV higher. The lowest structure that kept those electrons localised was relaxed in r²SCAN+rVV10 at the usual k-point, and kept them there too.", "These further numbers aren't settled. A state at a charge of 0 isn't counted, since some of the charge is in a band. If it is counted, then by HSE06's own states, at +1 and 0, (+1/0) lies 0.46 eV inside the conduction band. The energy of so spread an electron depends on the cell. At its one k-point, the perfect crystal's lowest empty level lies 0.74 eV above the conduction-band bottom, and the electron gains up to 0.10 eV by exchange with itself."], "on_the_method": {"known_error": "Twenty donors' levels were 0.13 eV from measured ones on average, but the eight deeper than 0.1 eV were 0.3 off and the worst 1.2."}}, "run_times": {"this_property": ["Our DFT code, r²SCAN single point, 2 runs (4 atoms): 5 s (108 k-points) and 8 s (392 k-points) on 4 vCPUs.", "Our DFT code, r²SCAN single point with band energies, 4 runs (4 atoms, 242 k-points): from 4 s (bands at 12 k-points) to 12 s (bands at 150 k-points) on 4 vCPUs, summing to 28 s.", "Our DFT code, HSE06 single point with band energies (4 atoms, 196 k-points, bands at 1 k-point): 20 s on 16 vCPUs (AMD EPYC 9R45).", "Our DFT code, r²SCAN single point with band energies (4 atoms, 196 k-points, bands at 4 k-points): 3 s on 4 vCPUs (Intel Xeon 6975P-C).", "Our DFT code, r²SCAN DFPT Γ-point phonons, permittivity and Born charges with their ground state (4 atoms, 392 k-points, further k-points of its own for the field's response): 3.9 min on 4 vCPUs (Intel Xeon Platinum 8259CL).", "pydefect, finite-size charge corrections, 12 runs: 2 to 3 s each on 4 vCPUs (AMD EPYC), summing to 32 s.", "Its runs, timed or not, include those on the perfect crystal, and the semilocal search for the defect's structures."]}}